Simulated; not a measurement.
{"formula": "Zr2CuAs", "space_group": "Amm2", "property": "Bader charges", "method": {"name": "r²SCAN, with Bader's analysis of the density", "program": "our DFT code", "known_error": "In our tests on over 100 crystals, our DFT code's and VASP's mean charges of an element differed by 0.01 e in the median, and by about 0.3 e at most, in perchlorates, where our DFT code's match a calculation with all the electrons."}, "notes": ["Sites are numbered by element in the order of the structure's list, and are given only where an element's atoms differ by 0.05 e or more.", "A Bader charge is not an oxidation state: in a salt it's usually smaller, and in an alloy it also counts how the atoms share the space.", "Our own script averages the atoms' charges, and gives any maximum of the density on a bond between two like atoms of a non-metal or metalloid to those atoms.", "Electrons between the atoms, as in an electride, count as an atom's unless the density has a maximum there."], "structure": {"cell": {"a": 3.761, "b": 3.765, "c": 10.192}, "sites": [["Zr", "2a", 0, 0, 0], ["Zr", "2b", 0.5, 0, 0.299], ["Cu", "2a", 0, 0, 0.7287], ["As", "2b", 0.5, 0, 0.5764]], "relaxed_in": "r²SCAN", "starting_structure": "a calculated one from the Alexandria database"}, "values": {"mean_charges_e": {"Zr": 1.37, "Cu": -1.14, "As": -1.59}, "charges_of_unlike_sites_e": {"Zr1": 1.34, "Zr2": 1.39}, "mean_basin_volumes_Å3": {"Zr": 15.9, "Cu": 17.9, "As": 22.5}}, "ground_state": {"method": "r²SCAN", "program": "our DFT code", "energy_above_hull_meV_per_atom": 23, "magnetic_order": "none"}, "run_times": {"this_property": ["Our DFT code, r²SCAN single point with Bader charges (4 atoms, 2,880 k-points): 1.7 min on 4 vCPUs (Intel Xeon)."]}}